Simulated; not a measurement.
{"formula": "GeSi2As3", "space_group": "C2/m", "property": "point defect", "of": {"defect": "Se on As's site", "site": ["As", "4i", 0.0388, 0, 0.3325]}, "method": {"name": "r²SCAN+rVV10 supercell at one k-point, searched from several starting structures in PBEsol, corrected for its size, and set against HSE06's band edges", "program": "VASP 6.6.1, with our DFT code for the band edges and the permittivity, and pydefect 0.10.1 for the correction"}, "caution": "Some of these results are doubtful; see the notes after them.", "values": {"host_band_gap_eV": 1.25, "stable_charges": [1, 0, -1], "transition_levels": [{"charges": "+1/0", "above_valence_band_eV": 1.01, "below_conduction_band_eV": 0.24}, {"charges": "0/-1", "above_valence_band_eV": 1.13, "below_conduction_band_eV": 0.12}], "formation_energy_with_fermi_level_at_valence_band_top_eV": {"+1": 0.23, "0": 1.24, "-1": 2.37}, "formation_energy_with_fermi_level_in_mid_gap_eV": 0.85, "growth_for_these_energies": {"favours_the_defect": "most", "chemical_potentials_from_elements_at_0_K_eV": {"Se": -0.71, "As": -0.12}, "in_equilibrium_with": ["elemental Ge", "solid SiAs (structure by analogy)", "solid SiAsSe (structure by analogy)"]}, "unpaired_electrons": {"+1": 0, "0": 1, "-1": 0}, "capture_of_a_carrier": {"charge_before": 0, "captures": "hole", "zero_phonon_line_eV": 1.01, "relaxation_energy_eV": 0.36, "mean_phonon_energy_meV": 18, "huang_rhys_factor": 20.6, "classical_barrier_to_nonradiative_capture_eV": 0.29, "emission_peak_if_radiative_eV": 0.65, "emission_width_at_300_K_eV": 0.33}}, "structure": {"cell": {"a": 16.132, "b": 3.707, "c": 9.63, "beta": 105.05}, "sites": [["Ge", "4i", 0.0682, 0, 0.0923], ["Si", "4i", 0.262, 0, 0.7066], ["Si", "4i", 0.3683, 0, 0.582], ["As", "4i", 0.0388, 0, 0.3325], ["As", "4i", 0.3344, 0, 0.3269], ["As", "4i", 0.3426, 0, 0.9507]], "relaxed_in": "r²SCAN+rVV10", "starting_structure": "a calculated one from the Open Quantum Materials Database"}, "ground_state": {"method": "r²SCAN+rVV10", "program": "our DFT code", "energy_above_hull_meV_per_atom": 0, "magnetic_order": "none"}, "notes_on_the_results": {"notes": ["Charges from +1 to −1 were calculated, in a supercell of 48 atoms whose images lie 9.8 Å apart. There, at one mean-value k-point, away from Γ, VASP relaxed eleven defect structures with PBEsol, and then, with r²SCAN+rVV10, the best at each charge that the defect held. A relaxation stops, often at its first step in the second functional, once it is predicted to gain under 4 meV more in the first or 8 meV in the second, and that gain is counted. One that runs out of steps may have up to 50 meV left. The size correction (after Kumagai and Oba) uses a static permittivity of 8.8 to 12.5 by axis. Of three sites it is on the one that is lowest at a charge of +1, by 0.02 and 0.04 eV in PBEsol. Its other charges were started only there, and on another site its levels may differ.", "Aligned by the mean electrostatic potential, HSE06's valence-band top lies 0.15 eV below r²SCAN+rVV10's, and its conduction-band bottom 0.21 eV above r²SCAN+rVV10's, whose gap is 0.90 eV with the supercell's settings. Unless it is said below, a deep level stays put while those edges move, so its depth changes by that edge's shift.", "At a charge of +1, it has 2 Si at 2.42 Å and 1 Ge at 2.57 Å, where As had 2 Si at 2.39 Å and 1 Ge at 2.48 Å. At a charge of 0, with one unpaired electron and 53% of the atoms' spin on one Ge and one Se, it has 2 Si at 2.36 to 2.39 Å and 1 Ge at 2.86 Å, where As had 2 Si at 2.39 Å and 1 Ge at 2.48 Å. At a charge of −1, it has 2 Si at 2.30 to 2.43 Å, where As had 2 Si at 2.39 Å and 1 Ge at 2.48 Å (of which 1 Ge is now 3.03 Å away), and lies 0.6 Å off the site.", "At a charge of 0 the defect can capture a hole from the valence-band top, which frees 1.01 eV. The atoms then move, by 3.8 amu^½ Å in mass-weighted distance, and give 0.36 eV to phonons, so the emission peaks at 0.65 eV. By the forces that set off that motion, the phonons' mean energy is 18 meV, and so the Huang–Rhys factor is 21. That makes the band 0.19 eV wide at half its height in the cold, and 0.33 eV at 300 K. The two states' parabolas cross 0.29 eV up, which is the classical barrier to capture without light. Any error in HSE06's gap passes into these energies. Stiff modes rule the phonons' mean energy, so the Huang–Rhys factor is a lower bound. In our tests in GaN, this method's emission peaks were 0.15 to 0.9 eV too low.", "The level (0/−1) lies inside r²SCAN's own conduction band, and would leave the gap if it moved with that edge to HSE06's. The charge 0 is stable by only 0.06 eV, which is within this method's error, so it may not be stable at all. Only the nearest neighbours are listed, so longer bonds may be left out.", "The remaining notes are on the crystal's structure and ground state.", "At its size, the gap in r²SCAN+rVV10 is typically 20 to 40% too narrow, by our tests, and can be under half the real one."], "on_the_method": {"known_error": "Twenty donors' levels were 0.15 eV from measured ones on average, but the seven deeper than 0.1 eV were 0.4 off and the worst 1.4; formation energies were 0.5 eV off for Schottky and Frenkel pairs, nearly all in halides, and a like calculation of neutral oxygen vacancies was 0.8 eV off."}}, "run_times": {"this_property": ["Our DFT code, r²SCAN single point, 2 runs (12 atoms): 7 s (36 k-points) and 13 s (144 k-points) on 4 vCPUs (AMD EPYC).", "Our DFT code, r²SCAN single point with band energies (12 atoms, 36 k-points, bands at 90 k-points): 5 s on 16 vCPUs (AMD EPYC).", "Our DFT code, r²SCAN single point with band energies, 2 runs (12 atoms, 36 k-points): 13 s (bands at 32 k-points) and 16 s (bands at 45 k-points) on 4 vCPUs (AMD EPYC).", "Our DFT code, HSE06 single point with band energies (12 atoms, 60 k-points, bands at 4 k-points): 2.5 min on 16 vCPUs (AMD EPYC).", "Our DFT code, r²SCAN single point with band energies (12 atoms, 81 k-points, bands at 4 k-points): 12 s on 4 vCPUs (AMD EPYC).", "Our DFT code, r²SCAN DFPT Γ-point phonons, permittivity and Born charges with their ground state (12 atoms, 96 k-points, further k-points of its own for the field's response): 1.9 min on 16 vCPUs (AMD EPYC).", "pydefect, finite-size charge corrections, 12 runs: 2 to 4 s each on 4 vCPUs, summing to 31 s.", "Its runs, timed or not, include those on the perfect crystal, and any on an element, but not those behind its hull of competing phases."]}}